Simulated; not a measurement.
{"formula": "Y4Mg3Ir2", "space_group": "P2/m", "property": "plasma frequency and Fermi velocity", "method": {"name": "r²SCAN", "program": "The DFT code and BoltzTraP2 26.3.1", "known_error": "In our tests on 28 metals, its plasma frequencies missed the measured ones by 13% in the median and were mostly too high, most of all in the magnets Fe and FeSn, at 1.7 and 2.6 times the measured."}, "notes": ["BoltzTraP2 interpolated the bands from 1845 irreducible k-points. The sums over the Fermi surface are at 300 K, without spin–orbit coupling. The plasma frequency is Drude's, unscreened. All electrons are taken to have one mean free path λ, which isn't calculated. Correlations that make electrons heavier are left out."], "structure": {"cell": {"a": 7.544, "b": 3.788, "c": 8.228, "beta": 106.68}, "sites": [["Y", "2m", 0.0778, 0, 0.7203], ["Y", "2m", 0.398, 0, 0.1694], ["Mg", "1b", 0, 0.5, 0], ["Mg", "2n", 0.3008, 0.5, 0.5159], ["Ir", "2n", 0.326, 0.5, 0.8774]], "relaxed_in": "r²SCAN", "starting_structure": "a calculated one, made by putting other elements into a structure from the Materials Project or the Crystallography Open Database and relaxing it with the learned potential PET-OMat"}, "values": {"plasma_frequency_eV": 3.18, "rms_fermi_velocity_1e5_m_per_s": 3.7, "resistivity_times_mean_free_path_1e-16_ohm_m2": 19.0, "lowest_plasma_frequency_eV": 3.01, "highest_plasma_frequency_eV": 3.44, "resistivity_times_mean_free_path_along_best_axis_1e-16_ohm_m2": 17.3, "resistivity_times_mean_free_path_along_worst_axis_1e-16_ohm_m2": 20.9}, "ground_state": {"method": "r²SCAN", "program": "dft", "energy_above_hull_meV_per_atom": 42, "magnetic_order": "none"}, "notes_on_the_results": {"notes": ["The plasma frequency is 3.44 eV along b, 3.07 normal to the bc plane and 3.01 along c, with a root mean square of 3.18. On their own k-mesh, these sums have 0.71 states per eV and atom at the Fermi level.", "The resistivity times λ is 17.3 × 10⁻¹⁶ Ω m² along b, 19.1 at 15° from [10−1] and 20.9 at 9° from [101], with a harmonic mean of 19.0."]}, "run_times": {"this_property": ["r²SCAN single point with band energies, 8 runs (9 atoms, 210 k-points): from 10 s (bands at 100 k-points) to 23 s (bands at 922 k-points) on 16 vCPUs, summing to 2.1 min.", "BoltzTraP2, band interpolation and Boltzmann transport, 4 runs (9 atoms, 7 bands): from 3 s (100 irreducible k-points) to 18 s (1,845 irreducible k-points) on 4 vCPUs (AMD EPYC), summing to 30 s.", "Together these used 36 vCPU-minutes."]}}